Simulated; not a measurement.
{"formula": "Li2PuMo2O10", "space_group": "P-1", "property": "Bader charges", "method": {"name": "r²SCAN+U (U = 1 eV on Pu and 2.7 eV on Mo), with Bader's analysis of the density", "program": "our DFT code", "known_error": "In our tests on over 100 crystals, our DFT code's and VASP's mean charges of an element differed by 0.01 e in the median, and by about 0.3 e at most, in perchlorates, where our DFT code's match a calculation with all the electrons."}, "notes": ["Sites are numbered by element in the order of the structure's list, and are given only where an element's atoms differ by 0.05 e or more.", "A Bader charge is not an oxidation state: in a salt it's usually smaller, and in an alloy it also counts how the atoms share the space.", "Our own script averages the atoms' charges, and gives any maximum of the density on a bond between two like atoms of a non-metal or metalloid to those atoms.", "The values leave out spin–orbit coupling.", "The remaining notes are on the crystal's structure and ground state.", "With spin–orbit coupling a gap in r²SCAN+U is usually too narrow, so it needn't be nearer the real one than the gap without.", "r²SCAN+U can choose the wrong magnetic order, or give one to a crystal that really has none."], "caution": "The crystal's structure or ground state is in some doubt; see the notes after the results.", "values": {"mean_charges_e": {"Li": 0.92, "Pu": 2.82, "Mo": 2.79, "O": -1.02}, "charges_of_unlike_sites_e": {"O1": -1.07, "O2": -1.05, "O3": -1.1, "O4": -1.09, "O5": -0.82}, "mean_basin_volumes_Å3": {"Li": 3.3, "Pu": 14.7, "Mo": 10.8, "O": 18.0}}, "structure": {"cell": {"a": 5.354, "b": 5.729, "c": 8.326, "alpha": 107.53, "beta": 100.7, "gamma": 104.6}, "sites": [["Li", "2i", 0.4761, 0.2174, 0.4358], ["Pu", "1a", 0, 0, 0], ["Mo", "2i", 0.0812, 0.3449, 0.6957], ["O", "2i", 0.0122, 0.6192, 0.8217], ["O", "2i", 0.2133, 0.2055, 0.8432], ["O", "2i", 0.2215, 0.8806, 0.455], ["O", "2i", 0.3091, 0.4436, 0.5838], ["O", "2i", 0.3013, 0.0475, 0.1518]], "relaxed_in": "r²SCAN+U (U = 1 eV on Pu and 2.7 eV on Mo)", "starting_structure": "a guess, made by putting other elements into another crystal's structure, and relaxing or resizing it with learned potentials"}, "ground_state": {"method": "r²SCAN+U", "program": "our DFT code", "energy_above_hull_meV_per_atom": 7, "magnetic_order": "ferromagnetic", "kind_of_order_is_decided_in_this_method": false}, "notes_on_the_results": {"notes": ["The remaining notes are on the crystal's structure and ground state.", "The ground state's moments on plutonium are the spins alone, without the orbital moments that spin–orbit coupling brings. The real moments on plutonium, and their order, may be quite different, or they may vanish.", "The magnetic order is undecided, since the lowest states are too close to rank with confidence."]}, "run_times": {"this_property": ["Our DFT code, r²SCAN+U single point with Bader charges (15 atoms, 192 k-points, spin-polarised): 63 s on 16 vCPUs (Intel Xeon)."]}}